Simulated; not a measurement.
{"title": "A matched pair for the selective deposition of Ru: Ru(dmpd)₂, with no inhibitor, on oxidised Mo and on SiO₂", "precursor": "Ru(dmpd)₂ [bis(2,4-dimethylpentadienyl)ruthenium]", "co-reactant": "H₂ [hydrogen]", "series": ["Selective deposition: Ru(dmpd)₂ [bis(2,4-dimethylpentadienyl)ruthenium], with no inhibitor, on two surfaces. The first is each member in turn, and the second is amorphous SiO₂ with 4.1 OH per nm²", "Selective deposition: each precursor, with no inhibitor, on two surfaces. The first is amorphous MoO₃ with 4.1 OH per nm² (a model of molybdenum's native oxide), and the second is amorphous SiO₂ with 4.1 OH per nm²"], "method": "Plane-wave PAW DFT, on periodic slabs. Learned potentials quenched any glass and proposed the poses and paths, and r²SCAN+rVV10 refined the lowest, so it gives the structures, bond lengths and charges. The other functionals' energies are single points on those structures, with hybrids only where the slab has a gap. A lower pose or path may exist, and only a few sorts of first reaction were searched.", "known_errors": "Such calculations failed our test of whether they predict a measured selectivity. A kinetic rule, which we fixed beforehand, turned their energies into a call of growth on one surface, on the other, or with no selectivity. It was right for 22 of 50 published cases (44%), where always saying “no selectivity” is right for 25. Of the 25 selective cases it got 6 and had 3 backwards, and it called 9 of the other 25 selective. Where all the functionals agreed it was right for 19 of 38. On 24 further cases it got 11, as does that same guess. This tests the slabs, the energies and that rule together, and says nothing of any one energy's accuracy. The simpler comparisons of rates that are given here weren't tested themselves, and neither they nor the methods' agreement should be read as a forecast of whether or where a film grows. Each surface is one small, ideal patch, which is taken to stay as it is. A rate is that of the most reactive site that was found, however scarce, so a face with few such sites can seem as reactive as one with many. Steps, grain boundaries, dirt, later reactions, the precursor's decomposition in the gas and the growth of nuclei are left out, so a ratio of first steps' rates isn't a film's selectivity. This method's transition states missed our check against measurements: r²SCAN+rVV10 put 18 of 19, mostly of small molecules on silicon and metals, lower against the gas than experiments do, and was off by 0.38 eV on average (76% of their mean size, or 3.7 decades in a rate at 250 °C), and rev-vdW-DF2 by 0.30 eV (59%). A second check judged r²SCAN+rVV10's mean errors by pass marks that we fixed beforehand. Its measurements are mostly of small molecules, and its desorptions mostly of weakly bound ones, near 200 K. The 55 free-energy barriers to desorption from metals were 22% off, mostly too high, which passes, but is no better than guessing one value for all (rev-vdW-DF2 was 30% off, mostly too low, and misses). Without Au and Ag r²SCAN+rVV10's error is 32%, which would miss. The 31 on bare oxides and graphite were 18% off, which passes (rev-vdW-DF2 was 29% off, and misses). The 20 prefactors of desorption were 1.5 decades off, mostly too high, which only just passes, but is no better than guessing one value for all. The 16 free-energy barriers to a first reaction on metals were 26% off, mostly too low, which misses (rev-vdW-DF2 was 26% off, mostly too low, and misses). The 14 free-energy barriers to a layer's decomposition on metals were 51% off, mostly too high, which misses, and is no better than guessing one value for all (rev-vdW-DF2 was 50% off, and misses). The worst was four times too high, in a perfect layer that left its fragments no free site, and 3 more layers gave no value. The 10 chances that a precursor reacts at a collision were 4.2 decades off, too high in 8, which misses, and is no better than guessing one value for all (rev-vdW-DF2 was 4.0 decades off, too high in 8, and misses). About half of those references are our estimates from the dose that saturates a face, whereas the calculation is for its best site. The 12 chances that H₂ or CH₄ reacts at a collision with a metal were 1.6 decades off, too high in 12, which passes (rev-vdW-DF2 was 1.0 decades off, too high in 10, and passes). The 43 full layers' densities were 27% off, which misses. On metals the outcome was right for 42 of 43 molecules that react on heating, and 18 of 27 that leave whole, which misses. Another 5 of its slowest cases hadn't ended. No rate was checked for a precursor of Mo, Ru or Hf, on a native oxide, or for any precursor on a layer. The SiO₂ slab isn't in its lowest form. The values here count from the slab as it was prepared, unless they say otherwise.", "definitions": "Energies are electronic ones, in eV, with no zero-point term. A binding energy, a top and a reaction energy count from the surface and the molecule apart, and are negative where they lie lower. A reaction's top is its highest saddle, or what stands in for one, and its products may lie higher still. Its barrier is that top above the whole molecule's bound state, as it's given. No barrier was searched between that state and the gas or a path's start, so the desorption barrier is taken as the binding's size. A reaction's values are those of the site where its path was followed, and its product may lie lower at another. A table of the fastest reaction's rates takes each method's own fastest at each temperature. A star marks what is bound to the surface, and ·H a molecule or ligand that has taken up a hydrogen.", "rates": {"about": "Rates are by transition-state theory, from each named method's energies on r²SCAN+rVV10's structures, with a value for each temperature. The spread is the range of the methods' logarithms. rev-vdW-DF2 and optB88-vdW are close kin, so their agreement shows little. Gases are ideal, with their translation, rigid rotation, symmetry number and spin. Calculated vibrations are r²SCAN+rVV10's harmonic ones, of the whole molecule and of the surface's light atoms that it engages. A small imaginary one counts as real, and any under 50 cm⁻¹ is raised to that. Estimated vibrations come from a rule of ours, which turns a gas's rigid motions into soft vibrations and is fitted to calculated ones, so their prefactors are only typical ones. On 919 calculated states, most of them outside that fit, it misses the free energy's thermal part by 12% on average (about 13-fold in a rate at 280 °C), and by far more with bulky ligands, so it's shifted to match a like calculated state where there is one. Where H₂ meets a precursor's fragment, the estimate for a top or an added product is instead the median of the like calculated ones, which misses those by 7% on average. Every site is taken to cover 0.2 nm², to match the calculated one, to ignore its neighbours and to trap each molecule that strikes it while it's empty. Desorption follows from that by detailed balance. “At once” marks a constant over kT/h, about 10¹³ s⁻¹, where this theory fails and no spread is given. A reaction's rate is how fast an unreacted site is converted for good, if that were its only reaction. A product can fall back until its by-product leaves, or until a further step uses it up, which is assumed to take a second. Only the time that a site spends unreacted is counted, so a rate can exceed that step's. The rate includes the wait for a molecule, so it can't exceed the collisions, and methods that all reach that limit may still differ on the barrier. Tunnelling, other conformers and a weakly bound molecule's free gliding are left out, so the spread isn't the whole error. These are single steps on an ideal face, and not rates of growth.", "celsius": [150, 250, 350], "pressures_Pa": {"co-reactant": 100}}, "surfaces": {"oxidised Mo": {"is": "amorphous MoO₃ with 4.1 OH per nm² (a model of molybdenum's native oxide)", "note": "This is one patch of 1.5 nm² of one glass, whose sites differ from each other and from other patches'. It has a hollow about 5 Å deep. All of its Mo is Mo(VI), where a real native oxide has lower oxides and the metal beneath it, which can take or give electrons.", "slab's_band_edges_from_the_vacuum_eV": {"r²SCAN+rVV10": {"highest_filled": -8.36, "lowest_empty": -6.07}, "HSE06-D3(BJ)": {"highest_filled": -9.15, "lowest_empty": -5.84}}}, "SiO₂": {"is": "amorphous SiO₂ with 4.1 OH per nm²", "note": "This is one patch of 1.5 nm² of one glass, whose sites differ from each other and from other patches'. It has strained small rings, and hollows about 5 Å deep.", "slab's_band_edges_from_the_vacuum_eV": {"r²SCAN+rVV10": {"highest_filled": -8.15, "lowest_empty": -1.93}, "HSE06-D3(BJ)": {"highest_filled": -9.09, "lowest_empty": -1.75}}}}, "precursor_on_the_clean_surfaces": {"SiO₂": {"cell": "1.45 nm², 101 atoms before the gas, 1×1 k-points and 540 eV", "whole_molecule": {"held_by": "no bond or hydrogen bond, going by distances", "shortest_distances_Å": {"its Ru to the face's H": 2.83}, "bader_charge_of_the_bound_molecule_e": 0.08, "binding_energy_eV": {"r²SCAN+rVV10": -1.28, "rev-vdW-DF2": -1.14, "optB88-vdW": -1.51, "HSE06-D3(BJ)": -1.37, "ωB97M-V": -1.39, "spread": "0.37 eV (29%)"}, "vibrations": "calculated", "desorption": {"log10_prefactor_per_second_at_250_C": 18.0, "log10_rate_constant_per_second": {"r²SCAN+rVV10": [4.3, 6.9, 8.7], "rev-vdW-DF2": [5.9, 8.2, 9.8], "optB88-vdW": [1.6, 4.7, 6.8], "HSE06-D3(BJ)": [3.2, 6.0, 7.9], "ωB97M-V": [2.9, 5.8, 7.8], "spread": [4.3, 3.5, 3.0]}}}, "fastest_reaction_by_r²SCAN+rVV10_at_250_C": {"equation": "O–H* + Ru(dmpd)₂ → O–Ru(dmpd)* + Hdmpd", "doubts": ["Its top is the highest structure on the lowest way through all that DFT's search calculated, and may be no true saddle.", "Some of these results are doubtful; see the notes after them."], "sort": "exchange of its dmpd with the face's O–H", "lengths_at_its_top_Å": {"O–H, parting": 1.35, "H–C, forming": 1.41, "Ru–O, forming": 3.38}, "reaction_energy_with_the_by_product_in_the_gas_eV": {"r²SCAN+rVV10": 0.94, "rev-vdW-DF2": 0.92, "optB88-vdW": 0.64, "HSE06-D3(BJ)": 0.78, "ωB97M-V": 0.88, "spread": "0.30 eV (32%)"}, "desorption_barrier_of_the_by_product_eV": {"r²SCAN+rVV10": 1.68, "rev-vdW-DF2": 1.51, "optB88-vdW": 1.65, "HSE06-D3(BJ)": 1.41, "ωB97M-V": 1.55, "spread": "0.27 eV (16%)"}, "vibrations": "calculated", "log10_prefactor_per_second_at_250_C": 12.4, "notes_on_the_results": {"doubts": ["An approximate top stands in for its transition state, so its rate is rough.", "Its rate has the by-product leave before the product takes its settled form. If the two go together, the reaction may last more readily than its rate says, by up to 1.1 decades in r²SCAN+rVV10 at 250 °C."]}}}}, "co_reactant_on_the_clean_surface": {"oxidised Mo": {"cell": "1.46 nm², 105 atoms before the gas, 1×1 k-points and 540 eV", "doubts": ["Some of these results are doubtful; see the notes after them."], "whole_molecule": {"held_by": "no bond or hydrogen bond, going by distances", "shortest_distances_Å": {"its H to the face's H": 2.06}, "bader_charge_of_the_bound_molecule_e": 0.01, "binding_energy_eV": {"r²SCAN+rVV10": -0.12, "rev-vdW-DF2": -0.12, "optB88-vdW": -0.14, "HSE06-D3(BJ)": -0.16, "ωB97M-V": -0.12, "spread": "0.04 eV (33%)"}, "vibrations": "calculated", "desorption": {"log10_rate_constant_per_second": {"r²SCAN+rVV10": ["at once", "at once", "at once"], "rev-vdW-DF2": ["at once", "at once", "at once"], "optB88-vdW": [12.8, 12.9, 13.0], "HSE06-D3(BJ)": [12.6, 12.7, 12.8], "ωB97M-V": ["at once", "at once", 13.1]}}}, "fastest_reaction_by_r²SCAN+rVV10_at_250_C": {"equation": "OH* + H₂ → H* + H₂O", "doubts": ["Its top is the highest structure on the lowest way through all that DFT's search calculated, and may be no true saddle.", "Some of these results are doubtful; see the notes after them."], "sort": "condensation of its H–H with the face's O–H group", "lengths_at_its_top_Å": {"H–H, parting": 1.04, "H–O, forming": 1.22, "Mo–H, forming": 2.0}, "barrier_eV": {"r²SCAN+rVV10": 1.15, "rev-vdW-DF2": 1.14, "optB88-vdW": 1.17, "HSE06-D3(BJ)": 1.1, "ωB97M-V": 1.41, "spread": "0.31 eV (27%)"}, "top_eV": {"r²SCAN+rVV10": 1.03, "rev-vdW-DF2": 1.02, "optB88-vdW": 1.03, "HSE06-D3(BJ)": 0.94, "ωB97M-V": 1.29, "spread": "0.35 eV (34%)"}, "reaction_energy_with_the_by_product_in_the_gas_eV": {"r²SCAN+rVV10": 1.98, "rev-vdW-DF2": 1.87, "optB88-vdW": 1.92, "HSE06-D3(BJ)": 1.58, "ωB97M-V": 1.69, "spread": "0.40 eV (20%)"}, "desorption_barrier_of_the_by_product_eV": {"r²SCAN+rVV10": 1.81, "rev-vdW-DF2": 1.64, "optB88-vdW": 1.67, "HSE06-D3(BJ)": 1.67, "ωB97M-V": 1.6, "spread": "0.21 eV (12%)"}, "vibrations": "calculated", "log10_prefactor_per_second_at_250_C": 10.7, "notes_on_the_results": {"doubts": ["An approximate top stands in for its transition state, so its rate is rough."]}}, "log10_rate_of_the_fastest_reaction_per_site_per_second": {"rev-vdW-DF2": [-14.7, -11.6, -8.6], "optB88-vdW": [-15.0, -12.1, -9.0], "HSE06-D3(BJ)": [-11.1, -8.8, -6.3], "ωB97M-V": [-13.1, -7.5]}, "other_reactions": [{"equation": "H₂ → H* + H*", "doubts": ["Some of these results are doubtful; see the notes after them."], "r²SCAN+rVV10": {"top_eV": 1.52, "reaction_energy_eV": 1.02}, "notes_on_the_results": {"doubts": ["At 250 °C its product mostly falls back.", "Its reaction energy is that of a lower form of the product, to which no way was calculated."]}}], "notes_on_the_results": {"doubts": ["D3's coefficients for Mo switch near these structures, by a step of about 0.18 eV for each such atom, so HSE06-D3(BJ)'s values are less sure."]}}}, "co_reactant_on_what_the_precursor_leaves_at_250_C": {"oxidised Mo": {"cell": "1.46 nm², 123 atoms before the gas, 1×1 k-points and 540 eV", "doubts": ["Some of these results are doubtful; see the notes after them."], "whole_molecule": {"held_by": "no bond or hydrogen bond, going by distances", "shortest_distances_Å": {"its H to the face's H": 2.03}, "bader_charge_of_the_bound_molecule_e": 0.01, "binding_energy_eV": {"r²SCAN+rVV10": -0.14, "rev-vdW-DF2": -0.13, "optB88-vdW": -0.16, "HSE06-D3(BJ)": -0.17, "spread": "0.04 eV (29%)"}, "vibrations": "calculated", "desorption": {"log10_rate_constant_per_second": {"r²SCAN+rVV10": ["at once", "at once", "at once"], "rev-vdW-DF2": ["at once", "at once", "at once"], "optB88-vdW": [12.7, 12.9, 13.0], "HSE06-D3(BJ)": [12.6, 12.8, 12.9]}}}, "fastest_reaction_by_r²SCAN+rVV10_at_250_C": {"equation": "Ru(dmpd)* + H₂ → RuH(dmpd)* + H*, with that H on an atom that held the fragment", "doubts": ["Some of these results are doubtful; see the notes after them."], "sort": "scission of its H–H bond across the fragment's bond to the face", "lengths_at_its_top_Å": {"H–H, parting": 0.88, "H–O, forming": 1.45, "Ru–H, forming": 1.73}, "bader_charge_of_the_gas's_atoms_at_its_end_e": 0.64, "reaction_energy_eV": {"r²SCAN+rVV10": -0.53, "rev-vdW-DF2": -0.37, "optB88-vdW": -0.36, "HSE06-D3(BJ)": -0.97, "spread": "0.61 eV (115%)"}, "vibrations": "calculated and estimated", "log10_prefactor_per_second_at_250_C": 11.0, "notes_on_the_results": {"doubts": ["A constrained structure stands in for its transition state, so its rate is rough. By r²SCAN+rVV10 at 250 °C its product mostly falls back, so its rate rests on the assumed further step, and would be higher if that is quicker."]}}, "other_reactions": [{"equation": "Ru(dmpd)* + H₂ → RuH* + Hdmpd", "notes_on_the_results": {"doubts": ["No path was found."]}}], "notes_on_the_results": {"doubts": ["D3's coefficients for Mo switch near these structures, by a step of about 0.18 eV for each such atom, so HSE06-D3(BJ)'s values are less sure."]}}, "SiO₂": {"cell": "1.45 nm², 119 atoms before the gas, 1×1 k-points and 540 eV", "whole_molecule": {"held_by": "2 bonds between its H and the face's Ru", "shortest_distances_Å": {"its H to the face's Ru": 1.74}, "its_most_stretched_bond": "H–H, by 15%", "bader_charge_of_the_bound_molecule_e": -0.04, "binding_energy_eV": {"r²SCAN+rVV10": -0.6, "rev-vdW-DF2": -0.51, "optB88-vdW": -0.49, "HSE06-D3(BJ)": -0.58, "ωB97M-V": -0.62, "spread": "0.13 eV (22%)"}, "vibrations": "calculated", "desorption": {"log10_prefactor_per_second_at_250_C": 15.5, "log10_rate_constant_per_second": {"r²SCAN+rVV10": [9.6, 10.7, 11.5], "rev-vdW-DF2": [10.6, 11.5, 12.2], "optB88-vdW": [10.8, 11.7, 12.3], "HSE06-D3(BJ)": [9.9, 10.9, 11.7], "ωB97M-V": [10.6, 11.4]}}}, "fastest_reaction_by_r²SCAN+rVV10_at_250_C": {"equation": "Ru(dmpd)* + H₂ → RuH* + Hdmpd", "doubts": ["Some of these results are doubtful; see the notes after them."], "sort": "transfer of its hydrogen to the fragment's dmpd", "lengths_at_its_top_Å": {"H–H, parting": 1.56, "Ru–H, forming": 1.62}, "desorption_barrier_of_the_by_product_eV": {"r²SCAN+rVV10": 2.86, "rev-vdW-DF2": 3.07, "optB88-vdW": 3.05, "HSE06-D3(BJ)": 2.59, "ωB97M-V": 2.41, "spread": "0.66 eV (23%)"}, "vibrations": "calculated", "log10_prefactor_per_second_at_250_C": 13.2, "notes_on_the_results": {"doubts": ["By r²SCAN+rVV10 at 250 °C its product mostly falls back, so its rate rests on the assumed further step, and would be higher if that is quicker.", "The total spin changes on its way, and that crossing wasn't calculated."]}}, "other_reactions": [{"equation": "Ru(dmpd)* + H₂ → RuH(dmpd)* + H*, with that H on an atom that held the fragment", "r²SCAN+rVV10": {"reaction_energy_eV": -0.13}, "notes_on_the_results": {"doubts": ["At 250 °C its product mostly falls back."]}}]}}, "run_times": {"about": "Measured hours of all the calculations that this pair draws on, most of which other records share. A card is a GPU.", "programs": ["dft", "dft", "PET-MAD-S 1.6.0", "dft-python", "simple-dftd3 1.7"], "r²SCAN+rVV10": {"core_hours": 1905.69, "card_hours": 0.18}, "rev-vdW-DF2": {"core_hours": 35.78}, "optB88-vdW": {"core_hours": 28.73}, "HSE06-D3(BJ)": {"core_hours": 99.93, "card_hours": 0.13}, "ωB97M-V": {"core_hours": 124.59, "card_hours": 0.29}, "searches, and other runs": {"core_hours": 427.5, "card_hours": 0.38}}}